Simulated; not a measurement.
{"formula": "Ta3CAs", "space_group": "Cmcm", "property": "optical response and colour of a metal", "method": {"name": "r²SCAN", "program": "dft", "known_error": "In our tests on 21 metals, its reflectance near 633 nm missed the measured one by 4 percentage points in the median, but by 19 to 28 in copper, TiN and AuAl₂, and in an earlier test by 38 in VN."}, "notes": ["The spectrum is that of independent particles, without local fields or spin–orbit coupling. The free electrons' damping isn't calculated, but taken as 0.1 eV. The transitions between bands are smeared by 0.1 eV, and their lifetimes, which would smooth peaks and dips, are left out.", "A reflectance is a flat surface's at normal incidence, and the colour is that of its mirror reflection in daylight. They and ε are means over polarisations. The film is free-standing and has that mean ε, and the sunlight is AM1.5G. The sphere is far smaller than the wavelength, and a value for a range is a mean over photon energy.", "The lowest plasmon is taken as the first energy at which ε₁ rises through zero with an ε₂ under 2, or under 5 if that zero is sharp. The strongest peak of energy loss can lie far higher. Over 8 eV ε₁ often grazes zero, so the plasmon can be many eV wide, and another zero could have counted. Its energy hasn't been tested against measurement."], "values": {"unscreened_plasma_energy_of_free_electrons_eV": 4.7, "least_unscreened_plasma_energy_over_polarisations_eV": 3.8, "polarisation_of_plasmon_and_onset": "along c", "lowest_plasmon_eV": 22.0, "interband_onset_eV": null, "reflectance_percent": {"450 nm": 49, "550 nm": 48, "633 nm": 52, "650 nm": 54}, "permittivity_at_633_nm": {"ε1": -1.2, "ε2": 16}, "interband_ε2": {"0.5 eV": 67, "0.75 eV": 41, "1 eV": 42, "1.25 eV": 42, "1.5 eV": 27, "2 eV": 16, "3 eV": 17, "5 eV": 10}, "plasmonic_quality_−ε1/ε2_at_633_nm": 0.08, "colour_CIELAB": {"L*": 75, "a*": 3, "b*": 0, "C*": 3}, "sunlight_absorbed_by_an_opaque_piece_percent": 40, "daylight_through_a_10_nm_film_percent": 27, "width_of_hyperbolic_range_eV": 0.0, "absorption_of_a_small_sphere_in_water_um2_per_um3": {"400 to 700 nm": 14, "700 to 1350 nm": 4.7}, "mean_interband_ε2_from_800_to_2500_nm": 42}, "structure": {"cell": {"a": 3.331, "b": 10.821, "c": 8.136}, "sites": [["Ta", "4c", 0, 0.052, 0.25], ["Ta", "8f", 0, 0.3706, 0.0566], ["C", "4a", 0, 0, 0], ["As", "4c", 0, 0.7395, 0.25]], "relaxed_in": "r²SCAN", "starting_structure": "a calculated one from the Alexandria database"}, "ground_state": {"method": "r²SCAN", "program": "dft", "energy_above_hull_meV_per_atom": 111, "magnetic_order": "none"}, "notes_on_the_results": {"notes": ["The free electrons' plasma energy is 4.70 eV (5.0 along a, 3.8 along b and 5.2 along c). The plasmon is given for light polarised along c, where the crystal conducts best. That polarisation's ε₁ first rises through zero at 1.98 eV, but with an ε₂ of 14 that is too damped to count as a plasmon. The lowest zero that is sharp, or has little loss, is the plasmon at 22.00 eV.", "For light polarised along c, the ε₂ of the transitions between bands is already over 1 at 0.3 eV, the lowest energy that is looked at, so no onset is given. A clear window, in which it stays under 1 just above the plasmon, is looked for only where the plasmon lies under 5 eV.", "At 633 nm, by axis, ε is 0.33 + 17i along a, −3.4 + 17i along b and −0.64 + 14i along c. Depending on the polarisation, it reflects 51% along a, 55% along b and 49% along c, a contrast of 6 points.", "The absorption of a small sphere of it in water has no strong, clear peak between 0.5 and 5 eV, but rises to 38 μm² per μm³ by 5 eV. The sphere's plasmon needs ε₁ near −3.5 and a small ε₂.", "From 5.61 eV to 6.98 eV, ε₁ is negative for one polarisation and positive for another, and that is the widest of several such stretches. But to count as hyperbolic it has to be larger in size than ε₂ in both, and no such range is 0.05 eV wide. Within that stretch it comes nearest at 6.04 eV, where ε is −0.21 + 9.4i along a, −1.3 + 12i along b and 1.2 + 11i along c."]}, "run_times": {"this_property": ["r²SCAN single point with independent-particle optics (10 atoms, 432 k-points, 216-point k-mesh for the optics, 137 bands, k·p interpolation between the k-points): 2.9 min on 4 vCPUs (Intel Xeon)."]}}